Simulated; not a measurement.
{"formula": "BaAl4O7", "space_group": "Pnma", "property": "effective masses", "method": {"name": "r²SCAN without spin–orbit coupling or phonons, as the bare bands' conductivity masses, averaged over each edge's carriers at 300 K", "program": "The DFT code and BoltzTraP2 26.3.1"}, "notes": ["A carrier's mass is the harmonic mean over directions.", "The distance to the next band is the least at one k-point, among the states within 0.1 eV of the edge.", "Coordinates of k are in the reciprocal axes of the conventional cell.", "The remaining notes are on the crystal's structure and ground state.", "The gap in r²SCAN is typically 20 to 30% too narrow, by our tests."], "caution": "Some of these results are doubtful; see the notes after them.", "values": {"electron_mass_mₑ": 0.43, "electron_masses_by_direction_mₑ": {"along b": 0.41, "along a": 0.43, "along c": 0.45}, "electron_density_of_states_mass_mₑ": 0.42, "effective_density_of_conduction_states_at_300_K_per_cm3": 6.9e+18, "conduction_bottom_at": "Γ", "distance_to_the_next_conduction_band_eV": 1.07, "hole_mass_mₑ": 9.0, "hole_masses_by_direction_mₑ": {"along c": 6.8, "along b": 7.3, "along a": 21}, "hole_density_of_states_mass_mₑ": 12, "effective_density_of_valence_states_at_300_K_per_cm3": 1.1e+21, "valence_top_at": "near k = (0.11, 0, 0.43)", "distance_to_the_next_valence_band_eV": 0.0}, "structure": {"cell": {"a": 10.263, "b": 12.891, "c": 4.898}, "sites": [["Ba", "4c", 0.1663, 0.25, 0.2266], ["Al", "8d", 0.0922, 0.6319, 0.2937], ["Al", "8d", 0.1569, 0.0016, 0.7997], ["O", "4c", 0.3384, 0.25, 0.7082], ["O", "8d", 0.0693, 0.1162, 0.8025], ["O", "8d", 0.1097, 0.6134, 0.6454], ["O", "8d", 0.1899, 0.5312, 0.1453]], "relaxed_in": "r²SCAN", "starting_structure": "a calculated one from the Materials Project"}, "ground_state": {"method": "r²SCAN", "program": "dft", "energy_above_hull_meV_per_atom": 40, "magnetic_order": "none"}, "notes_on_the_results": {"notes": ["The remaining notes are on the crystal's structure and ground state.", "The crystal's relaxation began in space group Pmc2_1 with 48 atoms in the primitive cell, and ended within 0.03 Å of the higher symmetry of space group Pnma.", "Another structure of this formula, one built by analogy with a form of SrAl₄O₇, in space group C2/c, lies 23 meV per atom below the crystal."], "on_the_method": {"known_error": "We have no test on bands as narrow as its holes', whose masses depend strongly on the functional, and whose real carriers often hop as small polarons, while in our tests the electrons' masses of 12 semiconductors were 8% off HSE06's."}}, "run_times": {"this_property": ["r²SCAN single point with band energies, 6 runs (48 atoms, 16 k-points): from 21 s (bands at 24 k-points) to 3.5 min (bands at 320 k-points) on 16 vCPUs (AMD EPYC), summing to 8.7 min.", "r²SCAN single point with band energies (48 atoms, 16 k-points, bands at 1 k-point): 27 s on 4 vCPUs (AMD EPYC).", "BoltzTraP2, band interpolation and Boltzmann transport (48 atoms, 13 bands, 335 irreducible k-points): 8 s on 4 vCPUs (Intel Xeon).", "Together these used 2.4 vCPU-hours."]}}